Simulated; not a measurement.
{"formula": "Cs3Re2SF10", "space_group": "I4/mmm", "property": "electric field gradients and quadrupole couplings", "method": {"name": "r²SCAN", "program": "dft", "known_error": "In our tests on 74 crystals, none a known magnet or with a U, 83 quadrupole couplings lay typically 10% from the measured ones, but small ones can be far off, and in four salts with nearly degenerate d orbitals Fe's Mössbauer splittings were mostly 1.6 to 3 times too large."}, "notes": ["The gradients are for atoms at rest. Vzz is the tensor's principal value of largest size. A coupling is the size of eQVzz/h, for the isotope's tabulated quadrupole moment Q (Stone, IAEA, INDC(NDS)-0833, 2021). A site's number counts its element's sites in the structure's order. The gradients are calculated with harder PAW data than usual, which can change the gradients at elements other than Re by about a tenth.", "Spin–orbit coupling is left out, which can move the gradients at and beside Re. In our tests it moved some heavy elements' by next to nothing, and Bi's in Bi₂Se₃ by over half.", "The gradients are those of the magnetic state, whose order, uneven filling of the orbitals or slight distortion can give a site a gradient or an asymmetry that the structure's symmetry forbids. Where it makes a site's atoms differ, the largest is given. An NQR line leaves out the hyperfine field of that order, which would split it.", "The remaining notes are on the crystal's structure and ground state.", "Without a U, r²SCAN can turn an insulating oxide or halide with moments into a metal.", "The magnetic orders were compared without spin–orbit coupling, which is strong on Re, and can change which is lowest.", "r²SCAN can give a metal moments that are too large, or that the real one lacks, and can choose the wrong order."], "caution": "Some of these results are doubtful; see the notes after them.", "values": {"sites": {"Cs1": {"Vzz_1e21_V_per_m2": -7.0, "asymmetry": 0.0, "isotope": "133Cs", "quadrupole_coupling_size_MHz": 0.58, "highest_NQR_line_MHz": 0.124}, "Cs2": {"Vzz_1e21_V_per_m2": -1.0, "asymmetry": 0.0, "isotope": "133Cs", "quadrupole_coupling_size_MHz": 0.083, "highest_NQR_line_MHz": 0.018}, "Re": {"Vzz_1e21_V_per_m2": -23.2, "asymmetry": 0.0, "Vzz_axis": "along c (along its bonds to F and S)", "isotope": "187Re", "quadrupole_coupling_size_MHz": 1090, "highest_NQR_line_MHz": 327}, "S": {"Vzz_1e21_V_per_m2": -4.01, "asymmetry": 0.0, "isotope": "33S", "quadrupole_coupling_size_MHz": 6.73, "highest_NQR_line_MHz": 3.37}, "F1": {"Vzz_1e21_V_per_m2": 9.75, "asymmetry": 0.0}, "F2": {"Vzz_1e21_V_per_m2": 10.6, "asymmetry": 0.52}}}, "structure": {"cell": {"a": 6.058, "c": 18.792}, "sites": [["Cs", "2a", 0, 0, 0], ["Cs", "4d", 0, 0.5, 0.25], ["Re", "4e", 0, 0, 0.3864], ["S", "2b", 0, 0, 0.5], ["F", "4e", 0, 0, 0.2799], ["F", "16m", 0.225, 0.225, 0.3756]], "relaxed_in": "r²SCAN", "starting_structure": "a calculated one, made by putting other elements into a structure from the Materials Project or the Crystallography Open Database and relaxing it with the learned potential PET-OMat"}, "ground_state": {"method": "r²SCAN", "program": "dft", "energy_above_hull_meV_per_atom": 62, "magnetic_order": "antiferromagnetic"}, "notes_on_the_results": {"notes": ["By Löwdin's projections, Re's d orbitals hold 4.92 electrons, and dxy + dx²−y² − (dxz + dyz)/2 − dz² is −0.58, with z along the axis of Vzz. These counts move charge from anions to cations, so they compare only between sites with like neighbours, and to about 0.03 electron. A positive imbalance makes Vzz more positive, but uneven p orbitals, which aren't counted, often outweigh it.", "At Cs1, Cs2, S, F1 and F2, a coarser mesh of k-points may change the gradient by up to a quarter, or by 0.04 × 10²¹ V/m² where it is small.", "The remaining notes are on the crystal's structure and ground state.", "The Re ions lie on a symmetry axis and, by a rough count from the net moment, may have their d level partly filled. Uniform strains that split it led to no clearly lower state, but no run started from a Jahn–Teller distortion that alternates from ion to ion. So r²SCAN could have missed a gap that needs such a distortion, or an order of the orbitals or charges.", "The ground state's Fermi level lies less than 0.1 eV above a gap of about 0.3 eV, with 2 electrons between them for every 32 atoms, and less than 0.1 eV below a gap of about 1.3 eV, with 2 holes between them for every 32 atoms."]}, "run_times": {"this_property": ["r²SCAN single point with electric field gradients, 2 runs (32 atoms, spin-polarised, 800 eV cutoff): 3.2 min (100 k-points) and 5.3 min (144 k-points) on 16 vCPUs (Intel Xeon).", "r²SCAN single point (32 atoms, 128 k-points, spin-polarised): 2.1 min on 16 vCPUs (Intel Xeon).", "Together these used 2.9 vCPU-hours."]}}